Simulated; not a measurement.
{"step": "Al(dmap)(CH3)* → Al(dmap)* + CH3*", "abbreviations": {"dmap": "1-dimethylamino-2-propoxide, C5H12NO"}, "face": "Ni₂Al₃(10-11)", "about": "Part of a network of reactions for the thermal atomic layer deposition of Ni2Al3 on itself. The slab was cut from the crystal at rev-vdW-DF2's lattice (a = 4.023, c = 4.895 Å), and is 8.5 Å thick, with its lowest 56% of atoms held and Al outermost. In rev-vdW-DF2 it had the lowest surface energy of 27 endings of 9 low-index faces that aren't polar, each in its smallest cell, at chemical potentials midway between those of the film's equilibria with its two neighbouring solids. In rev-vdW-DF2's tests of this slab with Cl, CO and an adatom, a finer k-mesh than the energies' moved an energy of adsorption by up to 0.01 eV (0.9%), a wider cell (where the site was the same) by 0.01 eV (0.9%), and more held layers by 0.04 eV (2.9%), where the percentages are of those energies' mean size.", "method": "Plane-wave PAW DFT in our DFT code. rev-vdW-DF2 made the structures and vibrations, from starts that learned potentials proposed, and r²SCAN+rVV10, optB88-vdW and RPBE are single points on those structures. optB88-vdW is close kin to rev-vdW-DF2, so their agreement shows little, and RPBE has no dispersion, so it binds large fragments too weakly. A star marks what is adsorbed. Each fragment is alone in its cell on a clean face, where a film that grows is crowded and rough. Energies are electronic, with no zero-point energy unless they say so. The slab is Al60Ni30, with its lowest 50 atoms held, in a cell of 1.21 nm² by 27.5 Å, with a dipole correction. Its k-mesh is 2×2 shifted for structures and 3×3 for energies, which are extrapolated from a Gaussian smearing of 0.2 eV. Each energy had a search for lower electronic states. rev-vdW-DF2's also tested for a magnet, and the other methods have spin only where it found one. Wavenumbers are with the slab held still, so by the reduced mass the stretch of a bond to one of its atoms is too low, by up to about half where that atom is much the lighter. Reactants and products are each at their lowest found, and apart, from runs that aren't among those timed here. Atoms count as bonded within 1.22 times the sum of their covalent radii plus 0.1 Å, and hollows of different stacking aren't told apart.", "search": "The learned potential PET-MAD began 18 scans and 40 guesses with the bonds half made, and refined the lowest, which it also tried at 24 other places. Another learned potential climbed from 32 copies of the lowest tops. DFT tried 4 of the lowest paths, and a lower one may exist. Moves between sites and conformers are taken to be faster than the step. One calculator jumped between all these structures, which is the likely cause of any warning on its trajectory's energy.", "known_errors": ["Against 15 barriers of small molecules on Ru, Rh, Ir and NiAl, derived from measurements (three are those of functionals that match molecular beams, one of them RPBE), the mean absolute error was 0.41 eV (46% of the mean size) in rev-vdW-DF2, 0.50 (55%) in r²SCAN+rVV10, 0.35 (39%) in optB88-vdW and 0.16 (18%) in RPBE. On average rev-vdW-DF2 put the 7 from the gas 0.56 eV (77%) too low, the 5 splittings on the surface 0.29 eV (31%) too low and the 3 recombinations 0.28 eV (22%) too high. In rev-vdW-DF2, 29 differences between them of over 0.2 eV (0.87 on average) were 58% off, and 86% had the right sign. So rev-vdW-DF2 missed our pass mark (0.2 eV and 25%, with differences under 50% off and 85% right in sign). RPBE met it. Trends between faces are barely tested. No measured case had a halogen, a precursor or a large ligand, or was on Mo or a silicide.", "In all 26 whole reactions that were checked against tabulated enthalpies (of metal halides, carbonyls and RuO₄), all four methods put the way from the gaseous precursor to the film too far uphill, by a mean 1.6 to 1.9 eV a molecule (47% to 57% of the mean size). Their spread doesn't show this error, and how it's shared among the steps is unknown.", "A random 162 steps were searched again on PET-MAD alone, about three times as hard and from another seed. In rev-vdW-DF2 its top was over 0.1 eV lower (about 14% of a typical barrier) in 24, and that much higher in 11. Only 10 of the lower ones were converged saddles that lead to the products, and those were at most 0.5 eV lower.", "As a test of the program alone, VASP made r²SCAN+rVV10 single points on the same structures for 1099 steps of smaller fragments without spin. Its barriers differed from our DFT code's by a mean 0.004 eV (0.6% of their mean size), and by at most 0.03."], "outcome": "The top is a saddle that was converged on DFT's forces, with a negative curvature along its mode. DFT relaxations from its two sides gave the structures before and after it. Those could stop at 0.05 eV/Å, so either may be a shelf and no true minimum.", "top_above_the_reactants_eV": {"rev-vdW-DF2": 0.72, "r²SCAN+rVV10": 0.67, "optB88-vdW": 0.8, "RPBE": 0.88, "range": "0.21 eV, 27% of their mean size (0.13 eV without RPBE)"}, "reaction_energy_eV": {"rev-vdW-DF2": -0.04, "r²SCAN+rVV10": -0.02, "optB88-vdW": -0.01, "RPBE": -0.12, "range": "0.11 eV, of values near zero (0.03 eV without RPBE)", "signs": "too near zero to tell"}, "rates": {"about": "By transition-state theory, at kT/h over the highest in free energy of the top and the two sides, with no tunnelling, diffusion or count of equivalent paths. Where two fragments meet, a constant is per site, and is to be multiplied by both coverages. The adsorbate's atoms vibrate harmonically on a rigid slab, with imaginary modes and those under 50 cm⁻¹ raised to that, which understates the entropy of what is loosely bound.", "°C": [200, 300, 400], "forward": {"rev-vdW-DF2_zero_point_change_to_the_top_eV": -0.03, "rev-vdW-DF2_prefactor_over_the_top_at_300_°C_per_s": "2.0e+12", "log10_rate_constant_per_s": {"rev-vdW-DF2": [4.9, 6.2, 7.1], "r²SCAN+rVV10": [5.4, 6.6, 7.5], "optB88-vdW": [4.0, 5.5, 6.5], "RPBE": [3.2, 4.8, 5.9], "range": [2.2, 1.8, 1.6], "range_without_RPBE": [1.4, 1.1, 1.0]}}, "backward": {"rev-vdW-DF2_zero_point_change_to_the_top_eV": 0.0, "rev-vdW-DF2_prefactor_over_the_top_at_300_°C_per_s": "6.9e+11", "log10_rate_constant_per_s": {"rev-vdW-DF2": [3.8, 5.2, 6.2], "r²SCAN+rVV10": [4.5, 5.8, 6.7], "optB88-vdW": [3.3, 4.8, 5.8], "RPBE": [1.2, 3.0, 4.3], "range": [3.3, 2.8, 2.4], "range_without_RPBE": [1.2, 1.0, 0.9]}}}, "in_rev-vdW-DF2": {"apart": {"Al(dmap)(CH3)*": "Al to 2 Al; O to 1 Al", "Al(dmap)*": "Al to 3 Al; O to 1 Al", "CH3*": "C to 1 Al"}, "along_the_path": {"before": {"eV_against_the_top_on_the_structures_mesh": -0.45, "parting_Al1–C2_Å": 2.0, "bonded": "Al to 2 Al; O to 1 Al"}, "top": {"eV_against_the_top_on_the_structures_mesh": 0.0, "parting_Al1–C2_Å": 2.44, "bonded": "Al to 4 Al; C to 1 Al; O to 1 Al"}, "after": {"eV_against_the_top_on_the_structures_mesh": -0.13, "parting_Al1–C2_Å": 3.3, "bonded": "Al to 4 Al; C to 1 Al; O to 1 Al"}}, "at_the_top": {"bonds_to_the_slab_Å": {"Al1–Al(s)": [2.53, 2.66, 2.73, 2.97], "C2–Al(s)": [2.13], "O12–Al(s)": [1.93]}, "own_bonds_Å": {"Al1–C2": 2.44, "C6–C10": 1.52, "Al1–O12": 1.87, "C10–O12": 1.44, "C10–C13": 1.53, "Al1–N16": 2.13, "C13–N16": 1.49, "N16–C17": 1.49, "N16–C21": 1.48}, "bader_charge_e": -0.84, "bader_charges_e": {"Al1": 1.0, "C2": -0.74, "C6": 0.01, "C10": 0.48, "O12": -1.44, "C13": 0.29, "N16": -1.12, "C17": 0.27, "C21": 0.3}, "work_function_eV": {"clean": 3.87, "with_it": 2.34}, "largest_move_of_a_slab_atom_Å": 0.19, "wavenumbers_cm-1": "42i 48 60 75 114 116 139 150 168 175 214 228 236 252 271 288 304 352 377 404 414 469 489 522 560 604 623 814 843 905 918 987 1004 1050 1067 1077 1112 1160 1170 1171 1230 1258 1294 1319 1348 1358 1363 1388 1398 1414 1419 1423 1427 1440 1443 1447 1456 2871 2891 2906 2913 2924 2930 2941 2982 2993 3001 3003 3005 3008 3035 3036", "structure_Å": "Al1 0.00 0.00 1.80; C2 1.91 -1.45 2.26; H3 1.61 -2.50 2.45; H4 1.54 -0.87 3.13; H5 3.00 -1.36 2.36; C6 -1.70 -3.33 3.53; H7 -0.68 -3.71 3.65; H8 -2.20 -3.92 2.75; H9 -2.26 -3.47 4.47; C10 -1.68 -1.86 3.15; H11 -2.72 -1.51 2.96; O12 -0.91 -1.62 1.96; C13 -1.03 -1.03 4.27; H14 -0.09 -1.53 4.57; H15 -1.69 -0.98 5.15; N16 -0.68 0.33 3.79; C17 -1.90 1.18 3.71; H18 -2.31 1.32 4.73; H19 -1.63 2.15 3.28; H20 -2.65 0.72 3.06; C21 0.31 0.99 4.66; H22 -0.12 1.16 5.67; H23 1.20 0.36 4.76; H24 0.59 1.95 4.21; Al(s) 1.06 1.52 0.06; Al(s) -1.19 -2.16 0.13; Al(s) 1.86 -1.15 0.15; Al(s) -1.69 1.02 0.01"}}, "run_times": ["a search for a fragment's poses with the learned potential PET-MAD (114 atoms): 1,058 s on 16 vCPUs (AMD EPYC).", "a search for a step's saddles with the learned potential PET-MAD (114 atoms): 3,390 s on 16 vCPUs (Intel Xeon).", "rev-vdW-DF2 search for a saddle and its ends in our DFT code, with the learned potential PET-MAD choosing the steps, 2 runs (114 atoms): 419 to 1,458 s each on 16 vCPUs (AMD EPYC, Intel Xeon).", "rev-vdW-DF2 relaxation of a slab in our DFT code (90 atoms): 31 s on 16 vCPUs (AMD EPYC).", "rev-vdW-DF2 single point on a slab in our DFT code, with a search for lower electronic states, 3 runs (90 to 114 atoms): 22 to 587 s each on 16 vCPUs (AMD EPYC, Intel Xeon).", "r²SCAN+rVV10 single point on a slab in our DFT code, with a search for lower electronic states, 2 runs (90 to 114 atoms): 209 to 215 s each on 16 vCPUs (Intel Xeon).", "optB88-vdW single point on a slab in our DFT code, with a search for lower electronic states, 2 runs (90 to 114 atoms): 45 to 123 s each on 16 vCPUs (AMD EPYC, Intel Xeon).", "RPBE single point on a slab in our DFT code, with a search for lower electronic states, 2 runs (90 to 114 atoms): 44 to 205 s each on 16 vCPUs (Intel Xeon).", "searches for saddles and their ends with a learned potential, and not DFT (114 atoms): 16 s on one shared H100.", "rev-vdW-DF2 force constants of an adsorbate by finite differences in our DFT code, 4 runs (114 atoms): 456 to 2,095 s each on 16 vCPUs (AMD EPYC, Intel Xeon)."]}